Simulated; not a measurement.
{"formula": "PtN2", "space_group": "Pa-3", "property": "effective masses", "method": {"name": "r²SCAN without spin–orbit coupling or phonons, as the bare bands' conductivity masses, averaged over each edge's carriers at 300 K", "program": "The DFT code and BoltzTraP2 26.3.1", "known_error": "In our tests against HSE06 with spin–orbit coupling, r²SCAN's mean masses were 8% off for the electrons of 12 semiconductors and 13% off for the holes of nine, which were mostly too light."}, "notes": ["The distance to the next band is the least at one k-point, among the states within 0.1 eV of the edge.", "Coordinates of k are in the reciprocal axes of the conventional cell.", "The remaining notes are on the crystal's structure and ground state.", "The gap in r²SCAN is typically 20 to 30% too narrow, by our tests."], "caution": "Some of these results are doubtful; see the notes after them.", "values": {"electron_mass_mₑ": 0.6, "electron_density_of_states_mass_mₑ": 4.0, "effective_density_of_conduction_states_at_300_K_per_cm3": 2e+20, "conduction_bottom_at": "near k = (0.39, 0.39, 0.39)", "distance_to_the_next_conduction_band_eV": 0.0, "hole_mass_mₑ": 0.31, "hole_density_of_states_mass_mₑ": 1.9, "effective_density_of_valence_states_at_300_K_per_cm3": 6.8e+19, "valence_top_at": "M", "distance_to_the_next_valence_band_eV": 0.0}, "structure": {"cell": {"a": 4.82}, "sites": [["Pt", "4a", 0, 0, 0], ["N", "8c", 0.4152, 0.4152, 0.4152]], "relaxed_in": "r²SCAN", "starting_structure": "a calculated one from the Open Quantum Materials Database"}, "ground_state": {"method": "r²SCAN", "program": "dft", "energy_above_hull_meV_per_atom": 359, "magnetic_order": "none"}, "notes_on_the_results": {"notes": ["A check of the slopes at some points suggests that the interpolation makes the electrons about 7% too light.", "The remaining notes are on the crystal's structure and ground state.", "Learned potentials relaxed some other structures of this formula and put them higher, and DFT didn't calculate them, so one may still be lower."]}, "run_times": {"this_property": ["r²SCAN single point with band energies, 2 runs (12 atoms, 5×5×5 k-mesh): 2 s (bands at 2 k-points) and 3 s (bands at 35 k-points) on 4 vCPUs (AMD EPYC).", "r²SCAN single point with band energies, 5 runs (12 atoms, 5×5×5 k-mesh): from 4 s (bands at 184 k-points) to 11 s (bands at 320 k-points) on 16 vCPUs, summing to 37 s.", "BoltzTraP2, band interpolation and Boltzmann transport (12 atoms, 8 bands, 689 irreducible k-points): 33 s on 4 vCPUs (AMD EPYC).", "Together these used 12 vCPU-minutes."]}}